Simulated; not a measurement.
{"formula": "Rb2AgVS4", "space_group": "Fddd", "property": "an insulator's band gap by Slater's half-occupation idea, a semilocal stand-in for GW", "method": {"name": "the DFT-1/2 method, starting from the crystal as relaxed in r²SCAN+rVV10", "program": "VASP 6.6.1; Quantum ESPRESSO 7.5 for the free atoms' tabulated potentials", "run_in": "PBEsol-1/2", "in_general": "Ferreira, Marques and Teles's method (2008) adds to PBEsol the change in an atom's potential on losing half an electron, cut off to give the widest gap. It is self-consistent, without spin–orbit coupling. Against Tran and Blaha's measured gaps (2017), ours average 0.3 eV too wide for 32 semiconductors (at worst 1.0), and too narrow for five wide-gap oxides (0.5), seven wide-gap halides (1.0), and copper(I) oxide and halides (0.9). Quantum ESPRESSO's atomic code gives that change in the potential, and VASP the levels. Our own scripts trim the change, add it to the PAW data, choose the shells and radii, and find the band edges.", "caveats": ["Its base functional and its rule for d shells were kept here partly because the alternatives overshot measured gaps further, and this crystal may have been among those compared."]}, "structure": {"origin_choice": 2, "cell": {"a": 5.784, "b": 13.261, "c": 22.892}, "sites": [["Rb", "16g", 0.125, 0.125, 0.4439], ["Ag", "8a", 0.125, 0.125, 0.125], ["V", "8b", 0.125, 0.125, 0.625], ["S", "32h", 0.0796, 0.2773, 0.9309]], "relaxed_in": "r²SCAN+rVV10", "starting_structure": "a measured one from the Crystallography Open Database"}, "values": {"band_gap_in_PBEsol-1/2_in_eV": 1.88, "excess_of_the_least_direct_gap_over_the_band_gap_in_PBEsol-1/2_in_eV": 0.06}, "notes_on_the_results": {"notes": ["Band gap in PBEsol-1/2, by VASP, on the structure that r²SCAN+rVV10 gave: 1.88 eV, indirect, from a point near k = (0.5, 0, 0) to Γ. The least direct gap is 1.94 eV, at a point near k = (0.5, 0, 0). Here k is in the reciprocal axes of the conventional cell.", "In plain PBEsol, the valence top's projection on the atoms' orbitals is 72% S p and 25% Ag d. Half an electron was taken from each of S 3p and Ag 4d.", "The radii were scanned on a coarser k-mesh, where plain PBEsol gives a gap of 1.32 eV. Each shell was scanned with the other kept shells corrected. With S 3p's potential cut off at 1.51, 1.77 and 2.07 Å, the gap is 1.80, 1.88 and 1.81 eV, against 1.49 without it, so 1.78 Å was taken, at the peak of a curve through those. With Ag 4d's potential cut off at 1.67, 1.96 and 2.29 Å, the gap is 1.87, 1.89 and 1.87 eV, against 1.61 without it, so 1.96 Å was taken.", "With the correction, the projection is 74% S p and 24% Ag d at the valence top, and 81% V d and 12% S p at the conduction bottom.", "Band gap in r²SCAN+rVV10 itself, by our DFT code in the ground state: 1.57 eV, indirect, from a point near k = (0.49, 0, 0.01) to Γ."]}, "run_times": {"this_calculation": ["VASP, PBEsol-1/2 ground state and band-edge search, with the coarser runs that choose the correction (16 atoms, 20 k-points): 27 min on 16 vCPUs (AMD EPYC)."]}}